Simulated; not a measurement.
{"step": "CH3CH2C* → CH3CHC* + H*", "face": "hexagonal MoSi₂(10-11)", "about": "Part of a network of reactions for the thermal atomic layer deposition of MoSi2 on itself. The slab was cut from the crystal at rev-vdW-DF2's lattice (a = 4.612, c = 6.600 Å), and is 6.8 Å thick, with its lowest 45% of atoms held and Si outermost. In rev-vdW-DF2 it had the lowest surface energy, by only 0.7%, of 24 endings of 6 low-index faces that aren't polar, each in its smallest cell, at chemical potentials midway between those of the film's equilibria with its two neighbouring solids. In rev-vdW-DF2's tests of this slab with Cl, CO and an adatom, a finer k-mesh than the energies' moved an energy of adsorption by up to 0.02 eV (1.5%), a wider cell (where the site was the same) by 0.02 eV (1.3%), and more held layers by 0.03 eV (2.0%), where the percentages are of those energies' mean size. The solid MoSi2 of a cycle's reactions is the usual form, against which this one's static energy is +0.028 eV an atom in rev-vdW-DF2. The film is taken to be this form of the crystal, though it may grow in another, or be amorphous.", "method": "Plane-wave PAW DFT in our DFT code. rev-vdW-DF2 made the structures and vibrations, from starts that learned potentials proposed, and r²SCAN+rVV10, optB88-vdW and RPBE are single points on those structures. optB88-vdW is close kin to rev-vdW-DF2, so their agreement shows little, and RPBE has no dispersion, so it binds large fragments too weakly. A star marks what is adsorbed. Each fragment is alone in its cell on a clean face, where a film that grows is crowded and rough. Energies are electronic, with no zero-point energy unless they say so. The slab is Mo18Si42, with its lowest 27 atoms held, in a cell of 1.07 nm² by 25 Å, with a dipole correction. Its k-mesh is 2×2 shifted for structures and 3×3 for energies, which are extrapolated from a Gaussian smearing of 0.2 eV. Each energy had a search for lower electronic states. rev-vdW-DF2's also tested for a magnet, and the other methods have spin only where it found one. Wavenumbers are with the slab held still, so by the reduced mass the stretch of a bond to one of its atoms is too low, by up to about half where that atom is much the lighter. Reactants and products are each at their lowest found, and apart, from runs that aren't among those timed here. Atoms count as bonded within 1.22 times the sum of their covalent radii plus 0.1 Å, and hollows of different stacking aren't told apart.", "search": "The learned potential PET-MAD began 18 scans and 40 guesses with the bonds half made, and refined the lowest, which it also tried at 24 other places. Another learned potential climbed from 32 copies of the lowest tops. DFT tried 2 of the lowest paths, and a lower one may exist. Moves between sites and conformers are taken to be faster than the step. One calculator jumped between all these structures, which is the likely cause of any warning on its trajectory's energy.", "known_errors": ["Against 15 barriers of small molecules on Ru, Rh, Ir and NiAl, derived from measurements (three are those of functionals that match molecular beams, one of them RPBE), the mean absolute error was 0.41 eV (46% of the mean size) in rev-vdW-DF2, 0.50 (55%) in r²SCAN+rVV10, 0.35 (39%) in optB88-vdW and 0.16 (18%) in RPBE. On average rev-vdW-DF2 put the 7 from the gas 0.56 eV (77%) too low, the 5 splittings on the surface 0.29 eV (31%) too low and the 3 recombinations 0.28 eV (22%) too high. In rev-vdW-DF2, 29 differences between them of over 0.2 eV (0.87 on average) were 58% off, and 86% had the right sign. So rev-vdW-DF2 missed our pass mark (0.2 eV and 25%, with differences under 50% off and 85% right in sign). RPBE met it. Trends between faces are barely tested. No measured case had a halogen, a precursor or a large ligand, or was on Mo or a silicide.", "A random 162 steps were searched again on PET-MAD alone, about three times as hard and from another seed. In rev-vdW-DF2 its top was over 0.1 eV lower (about 14% of a typical barrier) in 24, and that much higher in 11. Only 10 of the lower ones were converged saddles that lead to the products, and those were at most 0.5 eV lower.", "As a test of the program alone, VASP made r²SCAN+rVV10 single points on the same structures for 1099 steps of smaller fragments without spin. Its barriers differed from our DFT code's by a mean 0.004 eV (0.6% of their mean size), and by at most 0.03."], "outcome": "The top is a saddle that was converged on DFT's forces, with a negative curvature along its mode. DFT relaxations from its two sides gave the structures before and after it. Those could stop at 0.05 eV/Å, so either may be a shelf and no true minimum.", "top_above_the_reactants_eV": {"rev-vdW-DF2": 0.34, "r²SCAN+rVV10": 0.38, "optB88-vdW": 0.34, "RPBE": 0.48, "range": "0.14 eV, 36% of their mean size (0.04 eV without RPBE)"}, "reaction_energy_eV": {"rev-vdW-DF2": -0.18, "r²SCAN+rVV10": -0.18, "optB88-vdW": -0.21, "RPBE": -0.06, "range": "0.15 eV, 95% of their mean size (0.03 eV without RPBE)", "signs": "agree"}, "rates": {"about": "By transition-state theory, at kT/h over the highest in free energy of the top and the two sides, with no tunnelling, diffusion or count of equivalent paths. Where two fragments meet, a constant is per site, and is to be multiplied by both coverages. The adsorbate's atoms vibrate harmonically on a rigid slab, with imaginary modes and those under 50 cm⁻¹ raised to that, which understates the entropy of what is loosely bound.", "°C": [200, 300, 400], "forward": {"rev-vdW-DF2_zero_point_change_to_the_top_eV": -0.15, "rev-vdW-DF2_prefactor_over_the_top_at_300_°C_per_s": "1.9e+12", "log10_rate_constant_per_s": {"rev-vdW-DF2": [10.2, 10.6, 10.9], "r²SCAN+rVV10": [9.8, 10.3, 10.6], "optB88-vdW": [10.2, 10.6, 10.9], "RPBE": [8.7, 9.3, 9.8], "range": [1.5, 1.3, 1.1], "range_without_RPBE": [0.4, 0.3, 0.3]}}, "backward": {"rev-vdW-DF2_zero_point_change_to_the_top_eV": -0.04, "rev-vdW-DF2_prefactor_over_the_top_at_300_°C_per_s": "6.1e+12", "log10_rate_constant_per_s": {"rev-vdW-DF2": [7.5, 8.5, 9.2], "r²SCAN+rVV10": [7.2, 8.2, 8.9], "optB88-vdW": [7.2, 8.2, 8.9], "RPBE": [7.4, 8.4, 9.0], "range": [0.3, 0.3, 0.3], "range_without_RPBE": [0.3, 0.3, 0.3]}}}, "in_rev-vdW-DF2": {"apart": {"CH3CH2C*": "C to 1 Mo and 3 Si", "CH3CHC*": "C to 1 Mo and 2 Si; C to 1 Mo", "H*": "H to 1 Mo and 1 Si"}, "along_the_path": {"before": {"eV_against_the_top_on_the_structures_mesh": -0.12, "parting_C2–H4_Å": 1.2, "bonded": "C to 1 Mo and 2 Si; C to 1 Mo; H to 1 Mo"}, "top": {"eV_against_the_top_on_the_structures_mesh": 0.0, "parting_C2–H4_Å": 1.49, "bonded": "C to 1 Mo and 2 Si; C to 1 Mo; H to 1 Mo"}, "after": {"eV_against_the_top_on_the_structures_mesh": -0.13, "parting_C2–H4_Å": 2.1, "bonded": "C to 1 Mo and 2 Si; H to 1 Mo and 1 Si"}}, "at_the_top": {"bonds_to_the_slab_Å": {"C1–Si(s)": [1.91, 1.91], "C1–Mo(s)": [2.24], "C2–Mo(s)": [2.56], "H4–Mo(s)": [1.96]}, "own_bonds_Å": {"C1–C2": 1.43, "C2–H3": 1.1, "C2–C5": 1.51, "C5–H6": 1.1, "C5–H7": 1.1, "C5–H8": 1.1}, "bader_charge_e": -1.61, "bader_charges_e": {"C1": -1.47, "C2": -0.05, "H3": 0.04, "H4": -0.22, "C5": 0.03, "H6": 0.02, "H7": 0.02, "H8": 0.01}, "work_function_eV": {"clean": 5.07, "with_it": 4.47}, "d_band_centre_of_the_bonded_atoms_when_clean_eV": -0.1, "largest_move_of_a_slab_atom_Å": 0.55, "wavenumbers_cm-1": "611i 121 156 211 276 361 426 503 664 704 920 1000 1069 1088 1216 1279 1354 1365 1428 1432 2935 2950 3003 3025", "structure_Å": "C1 0.00 0.00 0.56; C2 -0.98 -0.70 1.33; H3 -0.73 -1.74 1.56; H4 -2.09 -1.17 0.44; C5 -1.78 -0.02 2.41; H6 -2.12 0.98 2.11; H7 -1.13 0.10 3.30; H8 -2.66 -0.62 2.71; Mo(s) -1.30 -0.45 -1.20; Si(s) 1.18 -1.02 -0.54; Si(s) -0.02 1.86 0.13"}}, "run_times": ["a search for a fragment's poses with the learned potential PET-MAD (68 atoms): 575 s on 16 vCPUs (Intel Xeon).", "a search for a step's saddles with the learned potential PET-MAD (68 atoms): 767 s on 16 vCPUs (AMD EPYC).", "rev-vdW-DF2 search for a saddle and its ends in our DFT code, with the learned potential PET-MAD choosing the steps (68 atoms): 470 s on 16 vCPUs (Intel Xeon).", "rev-vdW-DF2 relaxation of a slab in our DFT code (60 atoms): 35 s on 16 vCPUs (Intel Xeon).", "rev-vdW-DF2 single point on a slab in our DFT code, with a search for lower electronic states, 3 runs (60 to 68 atoms): 21 to 343 s each on 16 vCPUs (AMD EPYC, Intel Xeon).", "r²SCAN+rVV10 single point on a slab in our DFT code, with a search for lower electronic states, 2 runs (60 to 68 atoms): 94 to 107 s each on 16 vCPUs (Intel Xeon).", "optB88-vdW single point on a slab in our DFT code, with a search for lower electronic states, 2 runs (60 to 68 atoms): 38 to 94 s each on 16 vCPUs (Intel Xeon).", "RPBE single point on a slab in our DFT code, with a search for lower electronic states, 2 runs (60 to 68 atoms): 33 to 44 s each on 16 vCPUs (Intel Xeon).", "searches for saddles and their ends with a learned potential, and not DFT (68 atoms): 14 s on one shared H100.", "rev-vdW-DF2 force constants of an adsorbate by finite differences in our DFT code, 2 runs (68 atoms): 226 to 240 s each on 16 vCPUs (AMD EPYC)."]}